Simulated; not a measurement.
{"formula": "C15H20Cl2N2Ru", "space_group": "P-1", "property": "effective masses", "method": {"name": "r²SCAN+rVV10 without spin–orbit coupling or phonons, as the bare bands' conductivity masses, averaged over each edge's carriers at 300 K", "program": "The DFT code and BoltzTraP2 26.3.1"}, "notes": ["A carrier's mass is the harmonic mean over directions.", "The distance to the next band is the least at one k-point, among the states within 0.1 eV of the edge.", "A density-of-states mass gives the effective density of states at 300 K, and can lie under the conductivity mass where a band isn't parabolic.", "Values are capped at 50 mₑ. A heavier mass is only rough, and the interpolation's noise can make it far too light.", "Coordinates of k are in the reciprocal axes of the conventional cell.", "The remaining notes are on the crystal's structure and ground state.", "In a crystal of molecules, the gap in r²SCAN+rVV10 was typically 35 to 45% narrower than by G₀W₀ in our tests."], "values": {"electron_mass_mₑ": 5.2, "electron_masses_by_direction_mₑ": {"at 6° from the normal to the bc plane": 2.2, "at 6° from b": 8.8, "normal to the ab plane": "over 50"}, "electron_density_of_states_mass_mₑ": 5.2, "effective_density_of_conduction_states_at_300_K_per_cm3": 3e+20, "conduction_bottom_at": "zone-boundary point k = (0, 0.5, 0)", "distance_to_the_next_conduction_band_eV": 0.11, "hole_mass_mₑ": 34, "hole_masses_by_direction_mₑ": {"at 13° from [11−1]": 19, "at 22° from the normal to the bc plane": 32, "at 17° from [011]": "over 50"}, "hole_density_of_states_mass_mₑ": 14, "effective_density_of_valence_states_at_300_K_per_cm3": 1.3e+21, "valence_top_at": "zone-boundary point k = (0.5, 0.5, 0)", "distance_to_the_next_valence_band_eV": 0.0}, "structure": {"cell": {"a": 8.268, "b": 8.56, "c": 10.693, "alpha": 76.64, "beta": 87.49, "gamma": 84.48}, "sites": [["N", "2i", 0.1843, 0.0919, 0.2009], ["N", "2i", 0.1872, 0.9731, 0.045], ["H", "2i", 0.0908, 0.0837, 0.3864], ["H", "2i", 0.1007, 0.5706, 0.6066], ["H", "2i", 0.1408, 0.9128, 0.8753], ["H", "2i", 0.1432, 0.7517, 0.0144], ["H", "2i", 0.1438, 0.8671, 0.5603], ["H", "2i", 0.1826, 0.3362, 0.0921], ["H", "2i", 0.1863, 0.1823, 0.8884], ["H", "2i", 0.1966, 0.2532, 0.3154], ["H", "2i", 0.1849, 0.5691, 0.8985], ["H", "2i", 0.2543, 0.3981, 0.4793], ["H", "2i", 0.3321, 0.4702, 0.8149], ["H", "2i", 0.3435, 0.7719, 0.747], ["H", "2i", 0.3609, 0.0739, 0.4832], ["H", "2i", 0.3664, 0.4794, 0.9751], ["H", "2i", 0.4406, 0.7463, 0.0245], ["H", "2i", 0.4435, 0.9192, 0.8981], ["H", "2i", 0.4574, 0.0663, 0.3332], ["H", "2i", 0.4566, 0.5164, 0.3086], ["H", "2i", 0.4816, 0.1985, 0.7217], ["H", "2i", 0.4737, 0.324, 0.183], ["Ru", "2i", 0.1747, 0.744, 0.3264], ["C", "2i", 0.1818, 0.9432, 0.1754], ["C", "2i", 0.1884, 0.2108, 0.0895], ["C", "2i", 0.1909, 0.1358, 0.9911], ["C", "2i", 0.1971, 0.123, 0.328], ["C", "2i", 0.1946, 0.6192, 0.5383], ["C", "2i", 0.2036, 0.8561, 0.9645], ["C", "2i", 0.2192, 0.7871, 0.5121], ["C", "2i", 0.2824, 0.5219, 0.467], ["C", "2i", 0.3158, 0.5473, 0.8838], ["C", "2i", 0.34, 0.8549, 0.4234], ["C", "2i", 0.3507, 0.0341, 0.394], ["C", "2i", 0.3811, 0.8097, 0.935], ["C", "2i", 0.3968, 0.7034, 0.8376], ["C", "2i", 0.3968, 0.5897, 0.3699], ["C", "2i", 0.4309, 0.7521, 0.352], ["Cl", "2i", 0.0805, 0.5659, 0.2032], ["Cl", "2i", 0.1122, 0.1582, 0.6513]], "relaxed_in": "r²SCAN+rVV10", "starting_structure": "a measured one from the Crystallography Open Database"}, "ground_state": {"method": "r²SCAN+rVV10", "program": "dft", "energy_above_hull_meV_per_atom": 178, "magnetic_order": "none"}, "notes_on_the_results": {"notes": ["Electrons, whose edge lies at the zone-boundary point k = (0, 0.5, 0): 2.17 mₑ at 6° from the normal to the bc plane, 8.82 at 6° from b and 250 normal to the ab plane, with a harmonic mean of 5.18. Their density-of-states mass, with all bands and valleys, is 5.25 mₑ. At the edge's own wavevector, the next band lies 0.32 eV higher. Among the states within 0.1 eV of the edge, that vertical distance falls to about 0.11 eV.", "Holes, whose edge lies at the zone-boundary point k = (0.5, 0.5, 0): 19.1 mₑ at 13° from [11−1], 32.3 at 22° from the normal to the bc plane and 240 at 17° from [011], with a harmonic mean of 34.3. Their density-of-states mass, with all bands and valleys, is 14.0 mₑ. At the edge's own wavevector, the next band lies 0.15 eV lower. Among the states within 0.1 eV of the edge, that vertical distance falls to zero."], "on_the_method": {"known_error": "We have no test on crystals of molecules or on bands as narrow as its electrons' and holes', whose masses depend strongly on the functional, and whose real carriers often hop as small polarons."}}, "run_times": {"this_property": ["r²SCAN+rVV10 single point with band energies, 5 runs (80 atoms, 18 k-points): from 18 s (bands at 38 k-points) to 72 s (bands at 320 k-points) on 16 vCPUs (AMD EPYC), summing to 3.5 min.", "BoltzTraP2, band interpolation and Boltzmann transport (80 atoms, 8 bands, 316 irreducible k-points): 5 s on 4 vCPUs (Intel Xeon).", "Together these used 56 vCPU-minutes."]}}